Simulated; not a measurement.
{"formula": "La5Ti2O12", "space_group": "C2/m", "property": "shifts of the vibrations at Γ with pressure", "method": {"name": "harmonic modes at Γ, from force constants by displacements in r²SCAN, in cells with 2% less and more volume, with the shape and atoms relaxed, in the same magnetic order", "program": "The DFT code, with our own scripts for the modes and their slopes", "known_error": "In our only test on a metal, Sb, the slope was nearly twice the measured one, while in 14 insulators without moments, half of 62 measured slopes, all under 10 cm⁻¹ per GPa, were met within 0.4."}, "notes": ["A Grüneisen parameter is −d ln ν/d ln V, and a slope is that times the frequency over the bulk modulus, both at zero pressure and 0 K.", "A line whose frequency is imaginary or zero is given no shift.", "Under 50 cm⁻¹ neither a Grüneisen parameter nor a slope counts as a value, since a small error in the forces can change them much.", "In our tests, two codes' Grüneisen parameters differed by up to 0.15 for lines above 170 cm⁻¹, and mostly by up to 0.4 for those from 90 to 150, and none under 90 was compared. For a line near 90 cm⁻¹ that pressure softens fast, they were −5.9 and −4.4.", "The cell's angles change too, so the axes' changes needn't add up to the volume's.", "A negative frequency is an imaginary one.", "The k-points can move a metal's low modes far: in our tests a denser mesh raised one by half in one metal, and made a large imaginary one real in another.", "Wavevectors q are in the reciprocal axes of the conventional cell.", "The remaining notes are on the crystal's structure and ground state.", "r²SCAN can give a metal moments that are too large, or that the real one lacks, and can choose the wrong order."], "caution": "Some of these results are doubtful; see the notes after them.", "values": {"highest_mode_slope_cm-1_per_GPa": null, "highest_mode_gruneisen_parameter": null, "least_gruneisen_parameter_of_modes_from_50_cm-1": null, "modes": [{"frequency_cm-1": -77, "symmetry": "Au", "allowed_in": "infrared", "gruneisen_parameter": null, "slope_cm-1_per_GPa": null, "kinetic_energy_and_motion": "Ti 69%, O 28%; stretches Ti–O"}, {"frequency_cm-1": 22, "symmetry": "Bg", "allowed_in": "Raman", "gruneisen_parameter": null, "slope_cm-1_per_GPa": null, "kinetic_energy_and_motion": "Ti 87%; stretches Ti–O"}, {"frequency_cm-1": 92, "symmetry": "Bu", "allowed_in": "infrared", "gruneisen_parameter": null, "slope_cm-1_per_GPa": null, "kinetic_energy_and_motion": "La 97%"}, {"frequency_cm-1": 96, "symmetry": "Bu", "allowed_in": "infrared", "gruneisen_parameter": null, "slope_cm-1_per_GPa": null, "kinetic_energy_and_motion": "La 81%"}, {"frequency_cm-1": 100, "symmetry": "Au", "allowed_in": "infrared", "gruneisen_parameter": null, "slope_cm-1_per_GPa": null, "kinetic_energy_and_motion": "La 77%"}, {"frequency_cm-1": 109, "symmetry": "Ag", "allowed_in": "Raman", "gruneisen_parameter": null, "slope_cm-1_per_GPa": null, "kinetic_energy_and_motion": "La 98%"}, {"frequency_cm-1": 121, "symmetry": "Bg", "allowed_in": "Raman", "gruneisen_parameter": null, "slope_cm-1_per_GPa": null, "kinetic_energy_and_motion": "La 84%"}, {"frequency_cm-1": 126, "symmetry": "Au", "allowed_in": "infrared", "gruneisen_parameter": null, "slope_cm-1_per_GPa": null, "kinetic_energy_and_motion": "La 86%"}, {"frequency_cm-1": 129, "symmetry": "Ag", "allowed_in": "Raman", "gruneisen_parameter": null, "slope_cm-1_per_GPa": null, "kinetic_energy_and_motion": "La 95%"}, {"frequency_cm-1": 138, "symmetry": "Bu", "allowed_in": "infrared", "gruneisen_parameter": null, "slope_cm-1_per_GPa": null, "kinetic_energy_and_motion": "La 84%"}, {"frequency_cm-1": 142, "symmetry": "Ag", "allowed_in": "Raman", "gruneisen_parameter": null, "slope_cm-1_per_GPa": null, "kinetic_energy_and_motion": "La 99%"}, {"frequency_cm-1": 152, "symmetry": "Au", "allowed_in": "infrared", "gruneisen_parameter": null, "slope_cm-1_per_GPa": null, "kinetic_energy_and_motion": "La 50%, O 43%"}, {"frequency_cm-1": 153, "symmetry": "Bg", "allowed_in": "Raman", "gruneisen_parameter": null, "slope_cm-1_per_GPa": null, "kinetic_energy_and_motion": "La 77%, Ti 21%"}, {"frequency_cm-1": 155, "symmetry": "Bu", "allowed_in": "infrared", "gruneisen_parameter": null, "slope_cm-1_per_GPa": null, "kinetic_energy_and_motion": "La 77%"}, {"frequency_cm-1": 164, "symmetry": "Ag", "allowed_in": "Raman", "gruneisen_parameter": null, "slope_cm-1_per_GPa": null, "kinetic_energy_and_motion": "La 98%"}, {"frequency_cm-1": 183, "symmetry": "Bu", "allowed_in": "infrared", "gruneisen_parameter": null, "slope_cm-1_per_GPa": null, "kinetic_energy_and_motion": "La 42%, O 30%, Ti 27%"}, {"frequency_cm-1": 195, "symmetry": "Bu", "allowed_in": "infrared", "gruneisen_parameter": null, "slope_cm-1_per_GPa": null, "kinetic_energy_and_motion": "O 52%, La 42%"}, {"frequency_cm-1": 212, "symmetry": "Ag", "allowed_in": "Raman", "gruneisen_parameter": null, "slope_cm-1_per_GPa": null, "kinetic_energy_and_motion": "O 96%"}, {"frequency_cm-1": 221, "symmetry": "Bg", "allowed_in": "Raman", "gruneisen_parameter": null, "slope_cm-1_per_GPa": null, "kinetic_energy_and_motion": "O 89%"}, {"frequency_cm-1": 240, "symmetry": "Bg", "allowed_in": "Raman", "gruneisen_parameter": null, "slope_cm-1_per_GPa": null, "kinetic_energy_and_motion": "Ti 49%, La 25%, O 25%"}, {"frequency_cm-1": 247, "symmetry": "Au", "allowed_in": "infrared", "gruneisen_parameter": null, "slope_cm-1_per_GPa": null, "kinetic_energy_and_motion": "O 100%"}, {"frequency_cm-1": 260, "symmetry": "Bu", "allowed_in": "infrared", "gruneisen_parameter": null, "slope_cm-1_per_GPa": null, "kinetic_energy_and_motion": "O 64%, Ti 25%"}, {"frequency_cm-1": 267, "symmetry": "Bg", "allowed_in": "Raman", "gruneisen_parameter": null, "slope_cm-1_per_GPa": null, "kinetic_energy_and_motion": "O 84%"}, {"frequency_cm-1": 268, "symmetry": "Au", "allowed_in": "infrared", "gruneisen_parameter": null, "slope_cm-1_per_GPa": null, "kinetic_energy_and_motion": "O 98%"}, {"frequency_cm-1": 270, "symmetry": "Bu", "allowed_in": "infrared", "gruneisen_parameter": null, "slope_cm-1_per_GPa": null, "kinetic_energy_and_motion": "O 83%"}, {"frequency_cm-1": 276, "symmetry": "Au", "allowed_in": "infrared", "gruneisen_parameter": null, "slope_cm-1_per_GPa": null, "kinetic_energy_and_motion": "O 91%"}, {"frequency_cm-1": 290, "symmetry": "Bu", "allowed_in": "infrared", "gruneisen_parameter": null, "slope_cm-1_per_GPa": null, "kinetic_energy_and_motion": "O 75%"}, {"frequency_cm-1": 301, "symmetry": "Bg", "allowed_in": "Raman", "gruneisen_parameter": null, "slope_cm-1_per_GPa": null, "kinetic_energy_and_motion": "O 99%"}, {"frequency_cm-1": 305, "symmetry": "Ag", "allowed_in": "Raman", "gruneisen_parameter": null, "slope_cm-1_per_GPa": null, "kinetic_energy_and_motion": "O 98%"}, {"frequency_cm-1": 307, "symmetry": "Bg", "allowed_in": "Raman", "gruneisen_parameter": null, "slope_cm-1_per_GPa": null, "kinetic_energy_and_motion": "O 98%"}, {"frequency_cm-1": 312, "symmetry": "Au", "allowed_in": "infrared", "gruneisen_parameter": null, "slope_cm-1_per_GPa": null, "kinetic_energy_and_motion": "O 100%"}, {"frequency_cm-1": 327, "symmetry": "Ag", "allowed_in": "Raman", "gruneisen_parameter": null, "slope_cm-1_per_GPa": null, "kinetic_energy_and_motion": "O 74%, Ti 25%"}, {"frequency_cm-1": 328, "symmetry": "Bu", "allowed_in": "infrared", "gruneisen_parameter": null, "slope_cm-1_per_GPa": null, "kinetic_energy_and_motion": "O 92%"}, {"frequency_cm-1": 334, "symmetry": "Bg", "allowed_in": "Raman", "gruneisen_parameter": null, "slope_cm-1_per_GPa": null, "kinetic_energy_and_motion": "O 98%"}, {"frequency_cm-1": 340, "symmetry": "Au", "allowed_in": "infrared", "gruneisen_parameter": null, "slope_cm-1_per_GPa": null, "kinetic_energy_and_motion": "O 97%"}, {"frequency_cm-1": 346, "symmetry": "Ag", "allowed_in": "Raman", "gruneisen_parameter": null, "slope_cm-1_per_GPa": null, "kinetic_energy_and_motion": "Ti 50%, O 49%"}, {"frequency_cm-1": 351, "symmetry": "Bu", "allowed_in": "infrared", "gruneisen_parameter": null, "slope_cm-1_per_GPa": null, "kinetic_energy_and_motion": "O 75%, Ti 23%; stretches Ti–O"}, {"frequency_cm-1": 354, "symmetry": "Bg", "allowed_in": "Raman", "gruneisen_parameter": null, "slope_cm-1_per_GPa": null, "kinetic_energy_and_motion": "O 94%; stretches Ti–O"}, {"frequency_cm-1": 367, "symmetry": "Ag", "allowed_in": "Raman", "gruneisen_parameter": null, "slope_cm-1_per_GPa": null, "kinetic_energy_and_motion": "O 84%, Ti 16%"}, {"frequency_cm-1": 376, "symmetry": "Ag", "allowed_in": "Raman", "gruneisen_parameter": null, "slope_cm-1_per_GPa": null, "kinetic_energy_and_motion": "O 92%"}, {"frequency_cm-1": 379, "symmetry": "Bu", "allowed_in": "infrared", "gruneisen_parameter": null, "slope_cm-1_per_GPa": null, "kinetic_energy_and_motion": "O 92%"}, {"frequency_cm-1": 413, "symmetry": "Bu", "allowed_in": "infrared", "gruneisen_parameter": null, "slope_cm-1_per_GPa": null, "kinetic_energy_and_motion": "O 92%"}, {"frequency_cm-1": 419, "symmetry": "Au", "allowed_in": "infrared", "gruneisen_parameter": null, "slope_cm-1_per_GPa": null, "kinetic_energy_and_motion": "O 98%; stretches Ti–O"}, {"frequency_cm-1": 423, "symmetry": "Bg", "allowed_in": "Raman", "gruneisen_parameter": null, "slope_cm-1_per_GPa": null, "kinetic_energy_and_motion": "O 97%"}, {"frequency_cm-1": 430, "symmetry": "Bg", "allowed_in": "Raman", "gruneisen_parameter": null, "slope_cm-1_per_GPa": null, "kinetic_energy_and_motion": "O 95%; stretches Ti–O"}, {"frequency_cm-1": 432, "symmetry": "Ag", "allowed_in": "Raman", "gruneisen_parameter": null, "slope_cm-1_per_GPa": null, "kinetic_energy_and_motion": "O 99%"}, {"frequency_cm-1": 443, "symmetry": "Bu", "allowed_in": "infrared", "gruneisen_parameter": null, "slope_cm-1_per_GPa": null, "kinetic_energy_and_motion": "O 84%, Ti 16%; stretches Ti–O"}, {"frequency_cm-1": 453, "symmetry": "Ag", "allowed_in": "Raman", "gruneisen_parameter": null, "slope_cm-1_per_GPa": null, "kinetic_energy_and_motion": "O 99%"}, {"frequency_cm-1": 459, "symmetry": "Bu", "allowed_in": "infrared", "gruneisen_parameter": null, "slope_cm-1_per_GPa": null, "kinetic_energy_and_motion": "O 91%"}, {"frequency_cm-1": 488, "symmetry": "Ag", "allowed_in": "Raman", "gruneisen_parameter": null, "slope_cm-1_per_GPa": null, "kinetic_energy_and_motion": "O 100%"}, {"frequency_cm-1": 544, "symmetry": "Bu", "allowed_in": "infrared", "gruneisen_parameter": null, "slope_cm-1_per_GPa": null, "kinetic_energy_and_motion": "O 100%"}, {"frequency_cm-1": 560, "symmetry": "Ag", "allowed_in": "Raman", "gruneisen_parameter": null, "slope_cm-1_per_GPa": null, "kinetic_energy_and_motion": "O 99%; stretches Ti–O"}, {"frequency_cm-1": 616, "symmetry": "Au", "allowed_in": "infrared", "gruneisen_parameter": null, "slope_cm-1_per_GPa": null, "kinetic_energy_and_motion": "O 100%; stretches Ti–O"}, {"frequency_cm-1": 636, "symmetry": "Ag", "allowed_in": "Raman", "gruneisen_parameter": null, "slope_cm-1_per_GPa": null, "kinetic_energy_and_motion": "O 100%; stretches Ti–O"}], "bulk_modulus_GPa": 138, "percent_change_of_axes_for_1_percent_of_volume": {"a": 0.27, "b": 0.3, "c": 0.45}}, "structure": {"cell": {"a": 12.854, "b": 6.072, "c": 7.732, "beta": 107.27}, "sites": [["La", "2a", 0, 0, 0], ["La", "4i", 0.3054, 0, 0.6607], ["La", "4i", 0.3105, 0, 0.1463], ["Ti", "4h", 0, 0.2366, 0.5], ["O", "4i", 0.0016, 0, 0.6699], ["O", "4i", 0.4983, 0, 0.6699], ["O", "8j", 0.1554, 0.2481, 0.0789], ["O", "8j", 0.1567, 0.2635, 0.5775]], "relaxed_in": "r²SCAN", "starting_structure": "a calculated one from the Alexandria database"}, "ground_state": {"method": "r²SCAN", "program": "dft", "energy_above_hull_meV_per_atom": 72, "magnetic_order": "ferromagnetic", "kind_of_order_is_decided_in_this_method": false}, "notes_on_the_results": {"notes": ["In frozen waves, with the same functional and other k-points, the mode nearest to the one at 22 cm⁻¹ lies at 4, so that frequency is doubtful.", "The line at 22 cm⁻¹ would turn imaginary within the range of volume, so its slope holds only close to the relaxed crystal.", "If it's really a metal, free electrons largely hide the infrared lines.", "An imaginary frequency means that in r²SCAN the crystal would distort along that vibration. Moving the atoms along the vibration at 77i cm⁻¹ would lower the space group to C2.", "No shift counts as a value, since the structure is unstable as calculated.", "Its harmonic spectrum, by frozen waves, has a mode of 87i cm⁻¹ at the zone-boundary point q = (1, 0, 0), so the crystal may distort at 0 K, and all of this is for the undistorted structure. r²SCAN can invent an imaginary mode in a magnetic metal: in our test it gave a stable ferromagnet (hcp Co) a large one, in two programs.", "The remaining notes are on the crystal's structure and ground state.", "The magnetic order is undecided, since the lowest states are too close to rank with confidence.", "The crystal's carriers and moments are those of holes in its anions' p bands. A functional without exact exchange spreads such holes too far, and so can a hybrid on the same symmetric structure. A real crystal would probably trap them, on single anions or in bonds between two, and not be a magnetic metal."]}, "run_times": {"this_property": ["r²SCAN relaxation in a fixed cell, 7 runs (19 atoms, 360 k-points, spin-polarised): from 63 s (3 steps) to 98 s (5 steps) on 16 vCPUs (AMD EPYC), summing to 9.4 min.", "r²SCAN finite-difference Γ-point phonons with their ground state, 3 runs (19 atoms, 360 k-points, spin-polarised): 37 min to 2.2 h each on 16 vCPUs, summing to 4.5 h.", "Together these used 75 vCPU-hours."]}}